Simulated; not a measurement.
{"formula": "Cd4MnS5", "space_group": "R3m", "property": "electric field gradients and quadrupole couplings", "method": {"name": "r²SCAN+rVV10", "program": "dft", "known_error": "In our tests on 74 crystals, none a known magnet or with a U, 83 quadrupole couplings lay typically 10% from the measured ones, but small ones can be far off, and in four salts with nearly degenerate d orbitals Fe's Mössbauer splittings were mostly 1.6 to 3 times too large."}, "notes": ["The gradients are for atoms at rest. Vzz is the tensor's principal value of largest size. A coupling is the size of eQVzz/h, for the isotope's tabulated quadrupole moment Q (Stone, IAEA, INDC(NDS)-0833, 2021). A site's number counts its element's sites in the structure's order.", "The gradients are those of the magnetic state, whose order, uneven filling of the orbitals or slight distortion can give a site a gradient or an asymmetry that the structure's symmetry forbids. Where it makes a site's atoms differ, the largest is given. An NQR line leaves out the hyperfine field of that order, which would split it.", "The remaining notes are on the crystal's structure and ground state.", "Without a U, the gap in r²SCAN+rVV10 of a compound with moments on an open d shell can be several times too narrow.", "r²SCAN+rVV10 can choose the wrong magnetic order, or give one to a crystal that really has none."], "caution": "Some of these results are doubtful; see the notes after them.", "values": {"sites": {"Cd1": {"Vzz_1e21_V_per_m2": -0.032, "asymmetry": 0.5}, "Cd2": {"Vzz_1e21_V_per_m2": -0.071, "asymmetry": 0.53}, "Cd3": {"Vzz_1e21_V_per_m2": -0.16, "asymmetry": 0.29}, "Cd4": {"Vzz_1e21_V_per_m2": -0.036, "asymmetry": 0.91}, "Mn": {"Vzz_1e21_V_per_m2": -0.32, "asymmetry": 0.9, "Vzz_axis": "at 53° to its shortest bond (to S)", "isotope": "55Mn", "quadrupole_coupling_size_MHz": 2.55, "highest_NQR_line_MHz": 0.685}, "S1": {"Vzz_1e21_V_per_m2": 1.5, "asymmetry": 0.09, "isotope": "33S", "quadrupole_coupling_size_MHz": 2.51, "highest_NQR_line_MHz": 1.26}, "S2": {"Vzz_1e21_V_per_m2": 0.7, "asymmetry": 0.06, "isotope": "33S", "quadrupole_coupling_size_MHz": 1.17, "highest_NQR_line_MHz": 0.585}, "S3": {"Vzz_1e21_V_per_m2": 0.66, "asymmetry": 0.09, "isotope": "33S", "quadrupole_coupling_size_MHz": 1.11, "highest_NQR_line_MHz": 0.558}, "S4": {"Vzz_1e21_V_per_m2": -2.01, "asymmetry": 0.03, "isotope": "33S", "quadrupole_coupling_size_MHz": 3.38, "highest_NQR_line_MHz": 1.69}, "S5": {"Vzz_1e21_V_per_m2": 0.65, "asymmetry": 0.06, "isotope": "33S", "quadrupole_coupling_size_MHz": 1.1, "highest_NQR_line_MHz": 0.548}}}, "structure": {"cell": {"a": 4.093, "c": 50.169}, "sites": [["Cd", "3a", 0, 0, 0], ["Cd", "3a", 0, 0, 0.1972], ["Cd", "3a", 0, 0, 0.4013], ["Cd", "3a", 0, 0, 0.5987], ["Mn", "3a", 0, 0, 0.8003], ["S", "3a", 0, 0, 0.1466], ["S", "3a", 0, 0, 0.3509], ["S", "3a", 0, 0, 0.5482], ["S", "3a", 0, 0, 0.7524], ["S", "3a", 0, 0, 0.9496]], "relaxed_in": "r²SCAN+rVV10", "starting_structure": "a calculated one from the Materials Project"}, "ground_state": {"method": "r²SCAN+rVV10", "program": "dft", "energy_above_hull_meV_per_atom": 13, "magnetic_order": "antiferromagnetic"}, "notes_on_the_results": {"notes": ["By Löwdin's projections, Mn's d orbitals hold 5.34 electrons, and dxy + dx²−y² − (dxz + dyz)/2 − dz² is −0.01, with z along the axis of Vzz. These counts move charge from anions to cations, so they compare only between sites with like neighbours, and to about 0.03 electron. A positive imbalance makes Vzz more positive, but uneven p orbitals, which aren't counted, often outweigh it.", "Where the asymmetry is near 1, Vzz's sign and axis say little.", "The remaining notes are on the crystal's structure and ground state.", "Another structure of this formula, one from the Materials Project in space group Cm, lies 6 meV per atom below the crystal.", "A non-collinear magnetic order, of which none was calculated, is likely to be lower.", "In its magnetic order, a distortion shifts atoms by up to 0.01 Å, which is averaged out in the structure that is given."]}, "run_times": {"this_property": ["r²SCAN+rVV10 single point with electric field gradients (40 atoms, 128 k-points, spin-polarised): 6.6 min on 16 vCPUs (Intel Xeon).", "r²SCAN+rVV10 single point (40 atoms, 128 k-points, spin-polarised): 9.8 min on 16 vCPUs (Intel Xeon).", "Together these used 4.4 vCPU-hours."]}}